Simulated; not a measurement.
{"formula": "Al2Se3", "space_group": "I4_1md", "property": "band gap under pressure", "method": {"name": "r²SCAN+rVV10, from cells of slightly less and more volume with the shape and atoms relaxed, at 0 K", "program": "dft", "known_error": "In our tests of r²SCAN on nine mostly stiff crystals without moments, the gap's dE/d ln V was on average 1.0 eV from the measured one and its dE/dP 7 meV per GPa, though a soft crystal's error per GPa can be many times that."}, "notes": ["The remaining notes are on the crystal's structure and ground state.", "The gap in r²SCAN+rVV10 is typically 20 to 30% too narrow, by our tests."], "caution": "The crystal's structure or ground state is in some doubt; see the notes after the results.", "structure": {"cell": {"a": 7.055, "c": 10.935}, "sites": [["Al", "8b", 0, 0.2296, 0], ["Se", "4a", 0, 0, 0.6255], ["Se", "8b", 0, 0.2458, 0.2196]], "relaxed_in": "r²SCAN+rVV10", "starting_structure": "a calculated one from the Open Quantum Materials Database"}, "values": {"gap_slope_with_pressure_meV_per_GPa": -79.9, "gap_slope_with_log_volume_eV": 2.31, "least_direct_gap_slope_with_log_volume_eV": 2.31, "hydrostatic_bulk_modulus_GPa": 28.9}, "ground_state": {"method": "r²SCAN+rVV10", "program": "dft", "energy_above_hull_meV_per_atom": 25, "band_gap_eV": 2.99, "magnetic_order": "none"}, "notes_on_the_results": {"notes": ["With 2% less and more volume (steps of 0.02 in ln V), and the shape and atoms relaxed, the pressure changes by +0.60 and −0.56 GPa, which is a bulk modulus of 28.9 GPa. Each 1% of volume changes a by 0.26% and c by 0.47%.", "The r²SCAN+rVV10 gap changes by −50 meV when squeezed and by +43 meV when stretched, so dE/d ln V is 2.31 eV and dE/dP is −79.9 meV per GPa.", "The gap stays direct, so the least direct gap has nearly the same slope.", "The remaining notes are on the crystal's structure and ground state.", "The crystal lies 25 meV per atom above another structure of this formula, one built by analogy with a form of GaCrSe₃, in space group Pnma.", "Another structure of this formula, a measured one (COD 2310488) in space group Cc, lies 20 meV per atom below the crystal."]}, "run_times": {"this_property": ["r²SCAN+rVV10 relaxation in a fixed cell, 5 runs (10 atoms, 144 k-points): from 7 s (3 steps) to 23 s (5 steps) on 16 vCPUs (AMD EPYC), summing to 61 s.", "r²SCAN+rVV10 single point with band energies, 3 runs (10 atoms, bands at 32 k-points): from 14 s to 15 s (both of those: 75 k-points) on 4 vCPUs (Intel Xeon), summing to 43 s.", "Together these used 19 vCPU-minutes."]}}